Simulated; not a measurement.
{"formula": "BaGa2Ge2O8", "space_group": "P2_1/c", "property": "relaxed structure and ground state", "method": {"name": "PBEsol", "program": "dft", "in_general": "The crystal is relaxed with density functional theory in a plane-wave PAW code, using PBEsol, a GGA functional, with spin. DFT starts from a learned potential's guess (PET-MAD or PET-OMat) where that lies near the starting structure, and from the starting structure too where the guess goes far. A few collinear magnetic orders are tried wherever a moment survives, and the relaxation keeps the starting symmetry unless such an order lowers it. All this is at 0 K, for perfectly ordered crystals, without zero-point energy, spin–orbit coupling, a Hubbard U or long-range dispersion forces."}, "values": {"volume_Å3_per_atom": 15.69, "density_g_per_cm3": 4.48, "formation_energy_eV_per_atom": -2.071, "band_gap_eV": 3.39, "least_direct_gap_eV": 3.39, "magnetic_order": "none"}, "structure": {"cell": {"a": 8.745, "b": 9.942, "c": 9.387, "beta": 90.38}, "sites": [["Ba", "4e", 0.2496, 0.0868, 0.1079], ["Ga", "4e", 0.0703, 0.6912, 0.0618], ["Ga", "4e", 0.4337, 0.08, 0.7281], ["Ge", "4e", 0.0624, 0.0834, 0.7356], ["Ge", "4e", 0.4391, 0.6958, 0.0655], ["O", "4e", 0.0109, 0.077, 0.3029], ["O", "4e", 0.0602, 0.633, 0.6246], ["O", "4e", 0.0644, 0.1938, 0.5906], ["O", "4e", 0.2454, 0.0856, 0.8162], ["O", "4e", 0.2606, 0.6383, 0.0083], ["O", "4e", 0.4289, 0.1936, 0.5756], ["O", "4e", 0.4384, 0.6355, 0.6242], ["O", "4e", 0.4876, 0.0891, 0.2994]], "relaxed_in": "PBEsol", "starting_structure": "a measured one from the Crystallography Open Database", "before_relaxation": {"space_group": "P2_1/c", "cell": {"a": 8.77, "b": 9.903, "c": 9.349, "beta": 90.36}, "sites": [["Ba", "4e", 0.2498, 0.0882, 0.1088], ["Ga", "4e", 0.07, 0.6933, 0.0609], ["Ga", "4e", 0.433, 0.0795, 0.7306], ["Ge", "4e", 0.0633, 0.0821, 0.7352], ["Ge", "4e", 0.4376, 0.6963, 0.0633], ["O", "4e", 0.0068, 0.0789, 0.3026], ["O", "4e", 0.058, 0.6343, 0.6239], ["O", "4e", 0.0625, 0.1928, 0.589], ["O", "4e", 0.2442, 0.0867, 0.8146], ["O", "4e", 0.2581, 0.6471, 0.0056], ["O", "4e", 0.4311, 0.1907, 0.5769], ["O", "4e", 0.442, 0.6352, 0.6218], ["O", "4e", 0.4938, 0.0883, 0.301]]}}, "measured": ["Measured at an unlisted temperature: a = 8.770 Å, b = 9.903 Å, c = 9.349 Å and β = 90.36° (Calleri and Gazzoni, Acta Crystallographica B 32, 1196, 1976; COD 2106905). The relaxed volume is 0.5% larger. In the measured cell, the relaxed fractional coordinates put every atom within 0.10 Å of its measured place."], "notes_on_the_results": {"notes": ["Relaxed BaGa₂Ge₂O₈: space group P2_1/c, 52 atoms in the primitive cell, 15.69 Å³ per atom, 4.48 g/cm³", "Neighbours: Ba has 7 O at 2.71 to 2.79 Å [2 more O at 3.50 to 3.54 Å]. Ga1 and Ga2 have 4 O at 1.82 to 1.86 Å [GaO₄ tetrahedron, angles 99 to 118°]. Ge1 and Ge2 have 4 O at 1.74 to 1.77 Å [GeO₄ tetrahedron, angles 101 to 115°]. O1, O2, O3, O4, O6, O7 and O8 have 1 Ge at 1.75 to 1.77 Å, 1 Ga at 1.82 to 1.86 Å (Ge–O–Ga 121 to 128°) and 1 Ba at 2.71 to 2.79 Å. O5 has 1 Ge at 1.74 Å and 1 Ga at 1.82 Å (Ge–O–Ga 130°). The shortest Ga–Ge distance is 3.14 Å, Ba–Ge 3.54 Å and Ba–Ga 3.57 Å.", "Formation energy: −2.071 eV per atom, from bcc Ba (space group Im-3m), α-Ga (space group Cmce), Ge (space group Fd-3m) and O₂ molecules.", "Magnetism: no moments survive from a start with parallel spins.", "Band gap (PBEsol): 3.39 eV, direct, at Γ."]}, "run_times": {"this_calculation": ["The learned potential PET-MAD, first guess at the structure, which DFT may not use (52 atoms): 20 s on 4 vCPUs (AMD EPYC).", "PBEsol single point, 2 runs (52 atoms): 35 s (54 k-points) and 36 s (16 k-points, spin-polarised) on 16 vCPUs (Intel Xeon).", "PBEsol relaxation (52 atoms, 16 k-points, 5 steps): 14 s on 16 vCPUs (AMD EPYC).", "PBEsol single point with band energies, 2 runs (52 atoms, 16 k-points): 17 s (bands at 19 k-points) and 40 s (bands at 59 k-points) on 16 vCPUs.", "Together these used 39 vCPU-minutes."]}}